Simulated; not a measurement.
{"formula": "Ag2HgAuI6", "space_group": "P1", "property": "magnetic ground state among collinear orders", "method": {"name": "r²SCAN+rVV10", "program": "dft", "known_error": "On insulators without a U in our tests, it told rightly whether a magnet has a net moment or is an antiferromagnet in 124 of 135, missed measured ordered moments by 0.4 μB on average, and gave an order to 9 of 22 that really have none. Its competing phases and elements may have used any of our builds. Put on one zero, their energies agreed within 0.13 meV per atom in nine of ten, but about one magnetic run in fifty ended in another state."}, "notes": ["The moments are spins alone, and a site's is that within a sphere whose radius is about 0.4 of its atom's shortest bond.", "A label such as I1 counts that element's sites, in the structure's order.", "The values with spin–orbit coupling rest on a further run, with no atom moved and the spins started along c. All the others leave it out."], "caution": "Some of these results are doubtful; see the notes after them.", "structure": {"cell": {"a": 7.484, "b": 7.454, "c": 7.285, "alpha": 72.34, "beta": 66.71, "gamma": 72.79}, "sites": [["Ag", "1a", 0, 0, 0], ["Ag", "1a", 0.4112, 0.428, 0.6978], ["Hg", "1a", 0.5841, 0.8249, 0.8611], ["Au", "1a", 0.1457, 0.3732, 0.2875], ["I", "1a", 0.0394, 0.6198, -0.0509], ["I", "1a", 0.2725, 0.1425, 0.6274], ["I", "1a", 0.3634, 0.617, 0.2637], ["I", "1a", 0.5873, 0.1246, 0.0003], ["I", "1a", 0.7222, 0.6305, 0.5608], ["I", "1a", 0.9191, 0.1257, 0.3515]], "relaxed_in": "r²SCAN+rVV10", "starting_structure": "a calculated one from the Alexandria database"}, "values": {"magnetic_order": "antiferromagnetic", "kind_of_order_is_decided_in_this_method": true, "net_moment_μB_per_formula_unit": 0.0, "site_moments_μB": {"Au": [0.25, -0.25], "I1": [0.13, -0.13], "I2": [0.1, -0.1], "I3": [0.06, -0.06], "I6": [0.07, -0.07]}, "with_spin_orbit": {"sizes_of_spin_moments_μB": {"Au": 0.24}}, "without_it_on_the_same_k_points": {"sizes_of_spin_moments_μB": {"Au": 0.24}}, "list_of_orders": [{"order": "the ground state's order (spins opposed in none of the Au–Au pairs at 7.29 Å, none at 7.45 Å and all at 7.48 Å)", "energy_meV_per_magnetic_atom": -10.3}, {"order": "spins opposed in all of the Au–Au pairs at 7.29 Å, none at 7.45 Å and none at 7.48 Å", "energy_meV_per_magnetic_atom": -7.4}, {"order": "spins opposed in none of the Au–Au pairs at 7.29 Å, all at 7.45 Å and none at 7.48 Å", "energy_meV_per_magnetic_atom": -2.5}, {"order": "spins opposed in all of the Au–Au pairs at 7.29 Å, all at 7.45 Å and all at 7.48 Å", "energy_meV_per_magnetic_atom": -1.3}, {"order": "parallel spins", "energy_meV_per_magnetic_atom": 0}]}, "ground_state": {"method": "r²SCAN+rVV10", "program": "dft", "energy_above_hull_meV_per_atom": 58}, "notes_on_the_results": {"notes": ["By their coarse meshes of k-points, the list's energies can be several meV off.", "The crystal's relaxation moved far from the starting structure.", "Spins are parallel out to 7.45 Å, and opposed in all of the Au–Au pairs at 7.48 Å and in all at 8.12 Å. The spins form alternating (100) layers, 6.7 Å apart. With its spins parallel, the net moment is 0.99 μB per formula unit, which counts the spin outside the spheres too.", "This is the lowest state found from 15 collinear starts. The list's distances and energies, per Au, are from rougher runs with fewer k-points, on the structure relaxed from parallel spins. With the full k-points, and relaxed only where that promised a gain, this state lies 9.7 meV per Au below parallel spins. Relaxing this order promised next to no gain, so its structure is the one to which the parallel start relaxed. The list leaves out the state without moments, which lies at +46.", "The ground state's band edges weren't searched for again with spin–orbit coupling, so its gap with that may be too wide.", "In r²SCAN+rVV10, a gap as narrow as this crystal's is often half the real one, or less."]}}